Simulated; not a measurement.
{"formula": "Ca2RhN2", "space_group": "I4/mmm", "property": "band gap", "method": {"name": "HSE06, without phonons or spin–orbit coupling", "program": "dft", "known_error": "In our tests HSE06 left no gap in two magnets that are measured to have one of about 1 eV or more."}, "notes": ["The calculation keeps the crystal's symmetry, so it could miss a gap that needs orbitals or charges to order, or atoms to pair.", "Spin–orbit coupling, which is left out, can open a gap in a partly filled 4d or 5d shell.", "An atomic sphere holds only a third to three quarters of a 4d or 5d ion's spin.", "The remaining notes are on the crystal's structure and ground state.", "r²SCAN can give a metal moments that are too large, or that the real one lacks, and can choose the wrong order."], "caution": "The crystal's structure or ground state is in some doubt; see the notes after the results.", "structure": {"cell": {"a": 3.581, "c": 12.352}, "sites": [["Ca", "4e", 0, 0, 0.3491], ["Rh", "2a", 0, 0, 0], ["N", "4e", 0, 0, 0.1507]], "relaxed_in": "r²SCAN", "starting_structure": "a calculated one, made by putting other elements into a structure from the Materials Project or the Crystallography Open Database and relaxing it with the learned potential PET-OMat"}, "values": {"band_gap_eV": 0.0, "sizes_of_the_largest_moments_within_atomic_spheres_μB": {"Rh": 0.56}}, "ground_state": {"method": "r²SCAN", "program": "dft", "energy_above_hull_meV_per_atom": 55, "band_gap_eV": 0.0, "magnetic_order": "antiferromagnetic"}, "notes_on_the_results": {"notes": ["The remaining notes are on the crystal's structure and ground state.", "The Rh ions lie on a symmetry axis and, by a rough count from the net moment, may have their d level partly filled. Uniform strains that split it led to no clearly lower state, but no run started from a Jahn–Teller distortion that alternates from ion to ion. So r²SCAN could have missed a gap that needs such a distortion, or an order of the orbitals or charges.", "The ground state leaves out spin–orbit coupling, which is strong on Rh, and can change or remove the moments, and with them the order and any gap."]}, "run_times": {"this_property": ["HSE06 single point with band energies, with its SCF unconverged (10 atoms, 128 k-points, bands at 2 k-points, spin-polarised): 65 s on 16 vCPUs (AMD EPYC).", "HSE06 single point with band energies, 2 runs (10 atoms, 128 k-points, bands at 2 k-points, spin-polarised): 2.1 to 5.7 min each on 16 vCPUs (AMD EPYC).", "PBEsol+U single point, 2 runs (10 atoms, 16 k-points, spin-polarised): 6 s each on 4 vCPUs (AMD EPYC).", "PBEsol+U search for the lowest filling of the orbitals (10 atoms, 16 k-points, spin-polarised, light settings): 5 s on 4 vCPUs (AMD EPYC).", "Together these used 2.4 vCPU-hours."]}}